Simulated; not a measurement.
{"what": "The least recoil energy that knocks Hf off a surface, as in sputtering and in the ion step of plasma atomic layer etching", "surface": "hydroxylated monoclinic HfO₂(-111), with 2.3 terminal OH and 2.3 bridging OH per nm², then modified (OH replaced by Cl: 1 in the cell, or 0.8 per nm²)", "kick": "It's given to the Hf atom, along the outward normal.", "series": "Other records change the material, its ending, the modifier, its coverage, the kicked atoms or the angle.", "method": "Born–Oppenheimer molecular dynamics in plane-wave PAW DFT, with r²SCAN in VASP, a cutoff of 400 eV and no dipole correction. It has Γ alone, Gaussian smearing of 0.08 eV, whose free energy it follows, and the PAW files Cl, H, Hf_pv and O.", "search": "The kicked atoms are given one common velocity, and the rest start still, at 0 K. Velocity Verlet moves them on VASP's forces, with no thermostat and a time step that keeps each move under about 0.1 Å. As bonds stretch, the electrons are solved again from spin-polarised starts, and a lower state is taken. A trial near the threshold then goes back to about where that state became the lower. The energy that it still gains is added to the outward motion of the kicked atoms and their ligands. A trial ends once the leading atom has turned back, or has come clear, with whatever it carries, by 2.5 Å more than the covalent radii's sum and at least 4 Å, or by 0.8 Å less once it's over the whole slab and pulled by under 0.2 eV/Å. One that does neither in 1.6 ps or 700 steps, or that nears the slab's next image, counts as not leaving. One that is clear counts as leaving if it has energy to spare. That is its kinetic energy along the normal, less the binding that remains and the numerical drift of the total energy, of which a hot molecule, or one with atoms that weren't kicked, is charged only its rise's share. The binding comes from the slab and the fragment calculated apart, each neutral and as it stands. Kicks are tried until one that takes it off and one that doesn't lie within 6%. That assumes that a stronger kick never does less, which can fail where the atom runs into others or can take them with it. Where that seemed likely, a weaker kick was tried too.", "limits": "This is one site and one direction, and counts only the first flight. What leaves is taken to be neutral, and the electrons stay in their lowest state that was found. Their total spin is free to change, which a real flight may be too quick for, and would then cost more. There are no vibrations, which would spread the threshold, and no spin–orbit coupling, which would lower it for a heavy open-shell atom. It isn't the ion energy at which sputtering begins, since an ion passes on only part of its energy, and that has to be turned outwards.", "check_against_measurements": "Three thresholds in r²SCAN were checked against electron-beam damage. A threshold's largest part is the energy to free an atom, which was checked by 24 elements' cohesive energies, without zero-point or spin–orbit terms. In r²SCAN those are a mean of 0.36 eV (6%) off, and the differences between elements 0.51 eV (25%), of which 94% have the right sign. The three thresholds meet the marks that were set beforehand, and those differences miss theirs, of 20%. Neither check has a surface of this sort, so it's unchecked.", "slab": "Hf₃₆ClH₁₁O₇₇, over 131 Å². The slab was cut from the bulk crystal, with 3 trilayers, of which the lowest is held. Water was split on it, at places that were sought with the learned potential PET-MAD and ranked in r²SCAN+rVV10. Its back has the same ending, which is held too. Of the surface before its modification: A terminal OH can lean over to bridge two Hf at almost no change of energy, so an adsorbate can move it. On the like face of ZrO₂ every OH is bridging. The modified layer is the lowest, in r²SCAN+rVV10 in our DFT code, of those that learned potentials proposed after 4,982 trial structures. A plasma leaves a layer that is less ordered, and often thicker. Its lattice is r²SCAN+rVV10's, from our DFT code. Its free atoms were relaxed in r²SCAN in VASP, to a largest force of 0.04 eV/Å.", "threshold_in_r²SCAN": {"eV": 23.1, "between_eV": [22.51, 23.75], "found": "as the middle of those two kicks, to within 2.7%", "the_Hf_leaves_just_above_it_as": "HfClO(OH)"}, "the_kicked_atoms": {"about": "In r²SCAN, before the kick. Bonds are judged by distance, up to 1.25 times the covalent radii's sum, but none is counted between a compound's cations, and only one for an H on a non-metal. Bader's charges scatter by about 0.1 e between like atoms.", "kicked_mass_Da": 178.5, "depth_of_the_Hf_under_the_highest_atom_Å": 1.91, "bonds_to_the_rest_Å": {"Hf–O": [1.99, 2.12, 2.16, 2.16, 2.17, 2.19], "Hf–Cl": [3.25]}, "in_the_way": "Going straight, a kicked Hf would pass 1.92 Å from O 116. They're 2.17 Å apart at rest, and their covalent radii sum to 2.41. That atom is carried off too.", "Bader_charges_e": {"the_kicked_Hf": 2.64, "mean_of_the_atoms_that_hold_it": {"Cl": -0.74, "O": -1.31}}, "the_slab's_gap_on_these_k_points_eV": 4.82}, "frozen_removal_energy": {"about": "The energy to take the kicked atoms far away with every atom frozen, theirs and the slab's, as single points on the r²SCAN structure. The slab and the free atoms are each neutral, and each the lowest that a few starting spins led to. The other methods start from r²SCAN's electronic states, and only rVV10 has long-range dispersion. Nothing relaxes, so it's more than a desorption energy.", "eV": {"r²SCAN": 24.94, "r²SCAN+rVV10": 25.27, "PBEsol": 24.84, "RPBE": 22.47, "HSE06": 25.07}, "the_methods": "agree that it costs energy", "spread_eV": 2.8, "spread_%_of_r²SCAN's": 11.2, "moments_in_r²SCAN_μB": {"free Hf": 2, "the slab that is left": 4.0}}, "trials_in_r²SCAN": [{"kick_eV": 22.51, "outcome": "the Hf turned back", "after_fs": 279, "steps_calculated": 224, "highest_rise_Å": 4.09, "drift_of_the_total_energy_%_of_the_kick": 3.5}, {"kick_eV": 23.75, "outcome": "HfClO(OH) leaves", "after_fs": 226, "steps_calculated": 178, "highest_rise_Å": 4.83, "kinetic_energy_along_the_normal_eV": 2.04, "binding_that_remains_eV": 0.2, "spare_eV": 1.69, "drift_of_the_total_energy_%_of_the_kick": 2.2}, {"kick_eV": 35.21, "outcome": "HfClO(OH) leaves", "after_fs": 116, "steps_calculated": 94, "highest_rise_Å": 4.68, "kinetic_energy_along_the_normal_eV": 12.37, "binding_that_remains_eV": 0.0, "spare_eV": 12.19, "drift_of_the_total_energy_%_of_the_kick": 0.9}], "the_slowest_flight_that_left": {"about": "In r²SCAN, after the kick of 23.75 eV. The rise, the kinetic energy and the pull are along the normal, for the centre of mass of the kicked atoms with any ligands that hung on them, less any that have broken away. Their moment is that within the PAW spheres, which hold only part of it.", "columns": ["fs", "rise_Å", "kinetic_energy_eV", "the_cell's_potential_energy_eV", "pull_back_eV_per_Å", "moment_μB"], "rows": [[10.3, 0.51, 21.85, 1.79, 6.27, 0.0], [20.8, 1.0, 18.37, 4.46, 7.64, 0.0], [32.8, 1.51, 14.42, 7.11, 7.95, 0.0], [46.3, 2.0, 10.42, 9.97, 8.38, 0.0], [64.3, 2.53, 5.93, 13.05, 8.06, 0.0], [86.8, 3.0, 2.7, 14.23, 5.85, 0.0], [126.85, 3.5, 0.9, 13.83, 1.39, 0.0], [176.4, 4.02, 2.25, 16.29, -3.01, 0.0], [207.65, 4.51, 2.54, 14.41, -2.79, 0.0]], "hardest_pull_eV_per_Å": 8.6, "at_a_rise_of_Å": 2.24, "as_HfClO(OH)_comes_clear": {"angle_from_the_normal_deg": 35, "kinetic_energy_of_its_sideways_motion_eV": 0.99, "kinetic_energy_of_its_rotation_and_vibration_eV": 2.95, "kinetic_energy_of_the_slab_eV": 3.89, "largest_move_of_an_atom_of_the_slab_Å": 0.83}}, "least_energy_of_a_particle_that_could_give_the_kick": {"about": "By the kinematics of one elastic head-on collision, from the r²SCAN threshold. They hold only for one direct hit from behind the atom, as by an electron that has crossed a thin foil, and aren't thresholds for a plasma's ions.", "an_ion_eV": {"He": 270.0, "Ne": 63.4, "Ar": 38.7, "Kr": 26.6, "Xe": 23.7}, "an_electron_keV": 967.0}, "tests_of_the_method": {"The frozen removal energy in r²SCAN on a shifted 2×2 mesh": {"eV": 24.98, "difference_eV": 0.04, "difference_%": 0.2}}, "structure": {"about": "In Å, with atoms counted from 0.", "cell": [[11.87, 0.0, 0.0], [-4.945, 11.033, 0.0], [0.0, 0.0, 25.0]], "symbols": ["H", "H", "H", "O", "O", "O", "H", "H", "H", "O", "O", "O", "O", "O", "O", "O", "O", "O", "Hf", "Hf", "Hf", "O", "O", "O", "Hf", "Hf", "Hf", "Hf", "Hf", "Hf", "O", "O", "O", "Hf", "Hf", "Hf", "O", "O", "O", "O", "O", "O", "O", "O", "O", "O", "O", "O", "O", "O", "O", "O", "O", "O", "Hf", "Hf", "Hf", "Hf", "Hf", "Hf", "O", "O", "O", "Hf", "Hf", "Hf", "O", "O", "O", "Hf", "Hf", "Hf", "O", "O", "O", "O", "O", "O", "O", "O", "O", "O", "O", "O", "O", "O", "O", "O", "O", "O", "Hf", "Hf", "Hf", "O", "O", "O", "Hf", "Hf", "Hf", "Hf", "Hf", "Hf", "O", "O", "O", "Hf", "Hf", "Hf", "O", "O", "O", "O", "O", "O", "O", "O", "O", "O", "O", "H", "H", "H", "H", "Cl", "H"], "positions": [[0.148, 4.439, 2.0], [6.411, 8.122, 2.001], [5.751, 0.775, 2.004], [0.933, 4.409, 2.553], [7.196, 8.091, 2.554], [6.536, 0.742, 2.556], [1.708, 5.995, 2.787], [-3.897, 9.674, 2.787], [7.313, 2.317, 2.789], [2.221, 6.74, 3.193], [-3.384, 10.418, 3.194], [7.827, 3.063, 3.194], [-0.62, 7.793, 3.717], [10.59, 0.437, 3.717], [4.985, 4.115, 3.717], [4.84, 7.878, 3.891], [4.18, 0.523, 3.891], [-1.425, 4.201, 3.891], [9.5, 2.307, 4.263], [-1.71, 9.662, 4.263], [3.895, 5.984, 4.263], [2.403, 9.348, 4.307], [8.008, 5.67, 4.308], [1.743, 1.992, 4.309], [-1.849, 6.241, 4.467], [4.416, 9.918, 4.467], [3.756, 2.563, 4.468], [0.655, 3.841, 4.484], [6.92, 7.519, 4.484], [6.26, 0.164, 4.485], [-2.957, 8.05, 4.527], [8.253, 0.694, 4.528], [2.648, 4.372, 4.528], [1.168, 7.764, 4.787], [0.508, 0.409, 4.787], [6.774, 4.087, 4.787], [0.213, 5.793, 5.187], [6.478, 9.47, 5.187], [5.817, 2.116, 5.188], [-0.556, 2.245, 5.378], [5.71, 5.923, 5.378], [0.104, 9.6, 5.378], [2.897, 6.879, 5.728], [-2.708, 10.556, 5.728], [8.502, 3.201, 5.728], [-1.888, 6.475, 6.431], [4.381, 10.157, 6.428], [3.714, 2.799, 6.42], [6.625, 0.167, 6.793], [7.291, 7.527, 6.81], [1.018, 3.855, 6.794], [0.862, 7.662, 6.943], [6.469, 3.986, 6.948], [0.195, 0.301, 6.938], [-0.105, 5.664, 7.274], [5.498, 1.977, 7.267], [6.161, 9.336, 7.283], [5.985, 5.987, 7.595], [-0.283, 2.304, 7.549], [0.371, 9.66, 7.582], [4.215, 0.404, 7.49], [4.877, 7.769, 7.489], [-1.391, 4.09, 7.509], [-2.688, 10.864, 7.732], [2.92, 7.201, 7.735], [8.517, 3.52, 7.746], [9.639, 1.682, 7.739], [-1.58, 9.026, 7.727], [4.034, 5.356, 7.736], [-2.849, 7.466, 8.002], [8.365, 0.117, 7.977], [2.758, 3.798, 7.976], [8.02, 5.488, 8.34], [2.408, 9.178, 8.323], [1.742, 1.811, 8.304], [1.643, 5.657, 8.539], [7.239, 1.963, 8.519], [-3.97, 9.328, 8.55], [-1.083, 6.548, 8.85], [5.169, 10.234, 8.854], [4.477, 2.841, 8.819], [6.03, 6.45, 9.609], [0.403, 10.07, 9.608], [-0.229, 2.748, 9.579], [-2.309, 10.941, 9.82], [8.892, 3.562, 9.873], [3.315, 7.281, 9.822], [-3.202, 7.358, 10.085], [3.072, 11.068, 10.067], [2.406, 3.685, 10.059], [2.142, 9.103, 10.44], [7.749, 5.41, 10.469], [1.515, 1.726, 10.423], [0.203, 5.105, 11.222], [6.401, 8.813, 11.205], [5.723, 1.42, 11.16], [-3.538, 9.375, 10.738], [7.633, 2.014, 10.7], [2.116, 5.715, 10.72], [-1.041, 6.866, 10.78], [5.199, 10.587, 10.786], [4.537, 3.187, 10.742], [0.938, 7.485, 10.72], [6.491, 3.799, 10.538], [0.251, 0.147, 10.701], [-1.261, 3.48, 11.108], [-0.709, 10.813, 11.184], [4.924, 7.172, 11.182], [-1.473, 8.802, 11.179], [4.135, 5.126, 11.173], [9.699, 1.528, 11.274], [-2.277, 5.349, 11.462], [3.931, 9.109, 11.503], [3.268, 1.713, 11.506], [6.623, 6.201, 12.124], [1.032, 9.898, 12.142], [0.401, 2.522, 12.122], [9.238, 10.41, 12.419], [3.024, 6.749, 12.425], [2.576, 7.493, 12.851], [1.524, 10.468, 12.746], [0.904, 3.096, 12.714], [8.787, 11.15, 12.846], [8.007, 3.079, 13.014], [6.571, 5.569, 12.855]], "held_atoms": [0, 1, 2, 3, 4, 5, 6, 7, 8, 9, 10, 11, 12, 13, 14, 15, 16, 17, 18, 19, 20, 21, 22, 23, 24, 25, 26, 27, 28, 29, 30, 31, 32, 33, 34, 35, 36, 37, 38, 39, 40, 41, 42, 43, 44], "kicked_atoms": [105], "direction_of_the_kick": [0, 0, 1], "moves_of_over_0.2_Å_by_the_end_of_the_trial_at_23.75_eV": {"O 62": [0.05, -0.01, 0.25], "Hf 69": [0.11, -0.12, 0.18], "O 74": [0.19, -0.09, -0.03], "O 75": [0.1, 0.0, 0.19], "O 77": [0.02, -0.24, 0.18], "O 78": [0.24, 0.19, 0.05], "O 79": [0.05, -0.08, 0.21], "O 80": [0.13, 0.1, 0.19], "O 83": [0.14, -0.65, -0.04], "O 85": [-0.4, 0.16, 0.1], "O 86": [0.04, 0.19, 0.14], "O 87": [0.24, -0.4, 0.39], "O 88": [0.24, 0.02, 0.04], "Hf 90": [0.19, 0.15, 0.01], "Hf 91": [-0.38, 0.0, 0.08], "Hf 92": [0.03, -0.17, -0.14], "O 93": [0.13, 0.14, 0.14], "Hf 96": [0.08, -0.1, 0.29], "Hf 99": [0.29, 0.05, 0.04], "Hf 100": [0.04, 0.12, 0.26], "Hf 101": [-0.02, -0.05, 0.23], "O 102": [0.15, 0.14, 0.18], "O 103": [-0.07, -0.1, 0.82], "O 104": [0.11, -0.2, 0.34], "Hf 105": [-1.4, -0.05, 4.83], "Hf 107": [0.0, 0.24, 0.18], "O 110": [-0.47, -0.16, 0.43], "O 111": [-0.88, -0.9, 3.17], "O 112": [0.1, 0.14, 0.17], "O 116": [-0.98, 1.22, 4.72], "O 117": [0.26, -0.2, 0.15], "O 118": [0.28, 0.03, 0.22], "H 119": [0.31, 0.03, 0.26], "H 121": [-0.67, 1.14, 3.97], "H 122": [0.28, -0.17, 0.12], "Cl 123": [-0.83, 0.16, 4.21], "H 124": [-0.39, 0.06, -0.01]}}, "run_times": ["r²SCAN relaxation in VASP (125 atoms): 822 s on 32 vCPUs (AMD EPYC).", "single point in VASP (r²SCAN), 6 runs (120 to 125 atoms): 206 to 1,588 s each on 32 vCPUs (AMD EPYC, Intel Xeon).", "single points of a free atom or molecule in VASP, in several spin states (r²SCAN), 3 runs (1 to 5 atoms): 187 to 712 s each on 16 vCPUs (AMD EPYC, Intel Xeon).", "a leg of a r²SCAN trajectory in VASP, 9 runs (125 atoms): 1,816 to 5,222 s each on 32 vCPUs (AMD EPYC, Intel Xeon).", "single points in VASP (r²SCAN, r²SCAN+rVV10, PBEsol, RPBE), 2 runs (124 to 125 atoms): 290 to 827 s each on 32 vCPUs (AMD EPYC, Intel Xeon).", "single points of a free atom or molecule in VASP, in several spin states (r²SCAN, r²SCAN+rVV10, PBEsol, RPBE) (1 atoms): 642 s on 16 vCPUs (AMD EPYC).", "r²SCAN single point in VASP, with Bader's charges by critic2 (125 atoms): 164 s on 32 vCPUs (AMD EPYC).", "single points in VASP (r²SCAN, HSE06), 2 runs (124 to 125 atoms): 808 to 2,119 s each on 32 vCPUs (AMD EPYC, Intel Xeon).", "single points of a free atom or molecule in VASP, in several spin states (r²SCAN, HSE06) (1 atoms): 798 s on 16 vCPUs (Intel Xeon)."]}